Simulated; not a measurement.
{"formula": "K2CeAlSi4O12", "space_group": "C2/c", "property": "band gap and magnetic moments under pressure", "method": {"name": "r²SCAN+U (U = 1 eV on Ce), from cells of slightly less and more volume with the shape and atoms relaxed, at 0 K", "program": "dft", "known_error": "In our tests of r²SCAN on nine mostly stiff crystals without moments, the gap's dE/d ln V was on average 1.0 eV from the measured one and its dE/dP 7 meV per GPa, though a soft crystal's error per GPa can be many times that, and those tests say nothing of a magnet's slopes."}, "notes": ["The remaining notes are on the crystal's structure and ground state.", "In our tests on UO₂, CeO₂ and CeF₃, the gap in r²SCAN+U was about 1 to 3 eV too narrow (against the measured gaps in Chen and Kaltsoyannis, J. Phys. Chem. C 126, 11426, 2022; Lukens et al., Chemical Science, 2023; and Itoh et al., Journal of Luminescence, 2009).", "r²SCAN+U can choose the wrong magnetic order, or give one to a crystal that really has none."], "caution": "Some of these results are doubtful; see the notes after them.", "structure": {"cell": {"a": 26.852, "b": 7.381, "c": 14.95, "beta": 123.52}, "sites": [["K", "8f", 0.039, 0.2352, 0.4674], ["K", "8f", 0.1929, 0.0056, 0.9736], ["Ce", "8f", 0.2305, 0.2094, 0.7509], ["Al", "8f", 0.0714, 0.1848, 0.7294], ["Si", "8f", 0.0606, 0.2637, 0.9219], ["Si", "8f", 0.1174, 0.149, 0.1597], ["Si", "8f", 0.1577, 0.4818, 0.2915], ["Si", "8f", 0.162, 0.4655, 0.5025], ["O", "8f", 0.0091, 0.2997, 0.6272], ["O", "8f", 0.0719, 0.1452, 0.8444], ["O", "8f", 0.0749, 0.0198, 0.1763], ["O", "8f", 0.0887, 0.1426, 0.0307], ["O", "8f", 0.0926, 0.4611, 0.948], ["O", "8f", 0.1096, 0.3565, 0.1897], ["O", "8f", 0.1362, 0.3079, 0.7676], ["O", "8f", 0.1654, 0.4, 0.3997], ["O", "8f", 0.168, 0.2862, 0.5685], ["O", "8f", 0.1864, 0.0904, 0.2264], ["O", "8f", 0.2094, 0.3752, 0.0665], ["O", "8f", 0.2216, 0.4847, 0.3056]], "relaxed_in": "r²SCAN+U (U = 1 eV on Ce)", "starting_structure": "a calculated one from the Materials Project"}, "values": {"gap_slope_with_pressure_meV_per_GPa": -2.6, "gap_slope_with_log_volume_eV": 0.12, "least_direct_gap_slope_with_log_volume_eV": 0.12, "log_moment_slope_with_log_volume": 0.02, "hydrostatic_bulk_modulus_GPa": 47.7}, "ground_state": {"method": "r²SCAN+U", "program": "dft", "energy_above_hull_meV_per_atom": 0, "band_gap_eV": 2.03, "magnetic_order": "ferromagnetic", "kind_of_order_is_decided_in_this_method": false}, "notes_on_the_results": {"notes": ["With 2% less and more volume (steps of 0.02 in ln V), and the shape and atoms relaxed, in the same magnetic order, the pressure changes by +0.99 and −0.92 GPa, which is a bulk modulus of 47.7 GPa. Each 1% of volume changes a by 0.30%, b by 0.43% and c by 0.25%, and the angles too.", "The r²SCAN+U gap changes by −3 meV when squeezed and by +2 meV when stretched, so dE/d ln V is 0.12 eV and dE/dP is −2.6 meV per GPa.", "The gap stays direct, so the least direct gap has nearly the same slope.", "The integral of the spin density's size, which is 0.05 μB per atom, changes by −0.02% when squeezed and by +0.05% when stretched, so d ln m/d ln V is 0.02. The net moment doesn't change.", "A slope of under 1 eV in the volume is within the method's error, so even its sign is unsure.", "The remaining notes are on the crystal's structure and ground state.", "The magnetic order is undecided, since the lowest states are too close to rank with confidence."]}, "run_times": {"this_property": ["r²SCAN+U relaxation in a fixed cell, 9 runs (80 atoms, 40 k-points, spin-polarised): from 16 min (8 steps) to 89 min (13 steps) on 16 vCPUs, summing to 7.3 h.", "r²SCAN+U single point with band energies, 3 runs (80 atoms, 40 k-points, bands at 26 k-points, spin-polarised): 11 to 13 min each on 16 vCPUs (Intel Xeon), summing to 35 min.", "Together these used 126 vCPU-hours."]}}